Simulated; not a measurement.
{"formula": "Sr4BiTe2Br", "space_group": "I4/mmm", "property": "orbital make-up of the electronic states", "method": {"name": "r²SCAN+rVV10, with Löwdin's projections of the states", "program": "our DFT code", "known_error": "In our tests on 61 crystals, our DFT code and VASP agreed within 0.05 eV on a centre and 1 point on a share nine times in ten, but another choice of orbitals often changes a share by 10 to 60% of itself, and typically moves a centre by 0.1 eV, or by 0.3 for an early metal's d and 0.7 for a metal's p."}, "notes": ["Our DFT code projects the states on free atoms' orbitals, made orthogonal by Löwdin's method, and our own script averages over energy, so counts and shares are approximate.", "A shell's centre is the mean energy of the middle 80% of its filled states, over all its element's atoms, and its marks are the means around their 10% and 90% points. Its count includes its share of the bonds, so a formally empty shell has one too.", "Energies are from the valence-band top, and states are counted down to −17 eV. A shell may have gaps between its marks, so its centre is a mean and needn't be a level. Weight in a distant band can pull a mark far out, and the centre too.", "The shares of the highest filled and the lowest empty state are means over any states that are degenerate with them. Those within 0.3 eV can differ, since a flatter band nearby can outweigh that state.", "The rest of the states lies in shells that aren't named, such as most elements' outer s, or in no orbital, as between the atoms. Most metals' empty p shells aren't projected on, so their neighbours' counts and shares take in part of that weight.", "The empty d shell of Sr is projected on for the shares, and not for the counts.", "The d shell of Sr is wide enough to take in part of the neighbours' states, so its weight in the filled states can be too high.", "These states are calculated without spin–orbit coupling, which would split Bi 6p, Br 4p and Te 5p.", "The remaining notes are on the crystal's structure and ground state.", "Without spin–orbit coupling, the gap in r²SCAN+rVV10 of a compound of Pb, Bi or Po can be far wider than the real one, as it is in PbTe and Bi₂Te₃.", "With spin–orbit coupling a gap in r²SCAN+rVV10 is usually too narrow, so it needn't be nearer the real one than the gap without."], "values": {"filled_shells": {"Bi 6s": {"electrons_per_atom": 1.8, "centre_eV": -9.36, "lower_mark_eV": -9.4, "upper_mark_eV": -9.3}, "Bi 6p": {"electrons_per_atom": 5.0, "centre_eV": -0.64, "lower_mark_eV": -1.6, "upper_mark_eV": -0.3}, "Te 5s": {"electrons_per_atom": 1.8, "centre_eV": -10.66, "lower_mark_eV": -10.8, "upper_mark_eV": -10.6}, "Te 5p": {"electrons_per_atom": 5.4, "centre_eV": -2.29, "lower_mark_eV": -2.9, "upper_mark_eV": -1.5}, "Br 4p": {"electrons_per_atom": 5.7, "centre_eV": -4.8, "lower_mark_eV": -5.0, "upper_mark_eV": -4.5}}, "shares_within_0.3_eV_of_the_valence_band_top_percent": {"Bi 6p": 70, "Sr 4d": 17, "Te 5p": 8, "Br 4p": 1, "the rest": 4}, "shares_within_0.3_eV_of_the_conduction_band_bottom_percent": {"Sr 4d": 94, "Te 5p": 1, "Bi 6p": 1, "the rest": 3}, "shares_of_the_highest_filled_state_percent": {"Bi 6p": 84, "Sr 4d": 8, "Te 5p": 5, "the rest": 3}, "shares_of_the_lowest_empty_state_percent": {"Sr 4d": 97, "the rest": 3}}, "structure": {"cell": {"a": 6.631, "c": 13.382}, "sites": [["Sr", "4c", 0, 0.5, 0], ["Sr", "4e", 0, 0, 0.2432], ["Bi", "2a", 0, 0, 0], ["Te", "4d", 0, 0.5, 0.25], ["Br", "2b", 0, 0, 0.5]], "relaxed_in": "r²SCAN+rVV10", "starting_structure": "a calculated one from the Alexandria database"}, "ground_state": {"method": "r²SCAN+rVV10", "program": "our DFT code", "energy_above_hull_meV_per_atom": 20, "magnetic_order": "none"}, "run_times": {"this_property": ["Our DFT code, r²SCAN+rVV10 single point with density of states, 2 runs (8 atoms, 5×5×5 k-mesh, 10×10×10 k-mesh for the density of states): 27 to 37 s each on 16 vCPUs (Intel Xeon).", "Of these, the runs added for the analysis of the shells (methods run: r²SCAN+rVV10) used 9.9 vCPU-minutes.", "Of these, the runs added for the analysis of the band edges (methods run: r²SCAN+rVV10) used 7.2 vCPU-minutes.", "A calculation may also rest on runs that weren't added for it."]}}